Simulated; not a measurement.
{"formula": "Rb3AcBi2O6", "space_group": "P-3m1", "property": "electric field gradients and quadrupole couplings", "method": {"name": "r²SCAN", "program": "dft", "known_error": "In our tests on 74 crystals, 83 quadrupole couplings of various elements lay typically 10% from the measured ones, and within 25% four times in five, though small ones can be far off."}, "notes": ["The gradients are for atoms at rest. Vzz is the tensor's principal value of largest size. A coupling is the size of eQVzz/h, for the isotope's tabulated quadrupole moment Q (Stone, IAEA, INDC(NDS)-0833, 2021, and for Bi arXiv:2503.19488). A site's number counts its element's sites in the structure's order. The gradients are calculated with harder PAW data than usual, which can change the gradients at elements other than Bi by about a tenth.", "Spin–orbit coupling is left out, which can move the gradients at and beside Bi. In our tests it moved some heavy elements' by next to nothing, and Bi's in Bi₂Se₃ by over half."], "values": {"sites": {"Rb1": {"Vzz_1e21_V_per_m2": -7.74, "asymmetry": 0.0, "isotope": "87Rb", "quadrupole_coupling_size_MHz": 25.0, "highest_NQR_line_MHz": 12.5}, "Rb2": {"Vzz_1e21_V_per_m2": 1.55, "asymmetry": 0.0, "isotope": "87Rb", "quadrupole_coupling_size_MHz": 5.02, "highest_NQR_line_MHz": 2.51}, "Bi": {"Vzz_1e21_V_per_m2": -52.4, "asymmetry": 0.0, "Vzz_axis": "along c", "isotope": "209Bi", "quadrupole_coupling_size_MHz": 535, "highest_NQR_line_MHz": 89.2}, "Ac": {"Vzz_1e21_V_per_m2": -9.82, "asymmetry": 0.0}, "O": {"Vzz_1e21_V_per_m2": 7.65, "asymmetry": 0.16, "isotope": "17O", "quadrupole_coupling_size_MHz": 4.73, "highest_NQR_line_MHz": 1.41}}}, "structure": {"cell": {"a": 6.485, "c": 7.543}, "sites": [["Rb", "1a", 0, 0, 0], ["Rb", "2d", "1/3", "2/3", 0.3646], ["Bi", "2d", "1/3", "2/3", 0.8345], ["Ac", "1b", 0, 0, 0.5], ["O", "6i", 0.176, 0.824, 0.6978]], "relaxed_in": "r²SCAN", "starting_structure": "a calculated one from the Alexandria database"}, "ground_state": {"method": "r²SCAN", "program": "dft", "energy_above_hull_meV_per_atom": 0, "magnetic_order": "none"}, "notes_on_the_results": {"notes": ["By Löwdin's projections, Bi's p orbital along the axis of Vzz holds 0.91 electrons, and the two across it 0.61 each on average. These counts move charge from anions to cations, so they compare only between sites with like neighbours, and to about 0.03 electron. In our tests such counts followed large changes of a gradient, but not always those of about 10%.", "The remaining notes are on the crystal's structure and ground state.", "Without spin–orbit coupling, a wide gap in r²SCAN of an oxide of Bi is typically within about 10% of the measured edge of absorption."]}, "run_times": {"this_property": ["r²SCAN single point with electric field gradients (12 atoms, 144 k-points, 800 eV cutoff): 51 s on 4 vCPUs (Intel Xeon).", "r²SCAN single point (12 atoms, 144 k-points): 29 s on 4 vCPUs (Intel Xeon).", "Together these used 5.3 vCPU-minutes."]}}